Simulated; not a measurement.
{"formula": "La2Y2CBi2", "space_group": "I4/mmm", "property": "Bader charges", "method": {"name": "r²SCAN+rVV10, with Bader's analysis of the density", "program": "our DFT code", "known_error": "In our tests on over 100 crystals, our DFT code's and VASP's mean charges of an element differed by 0.01 e in the median, and by about 0.3 e at most, in perchlorates, where our DFT code's match a calculation with all the electrons."}, "notes": ["A Bader charge is not an oxidation state: in a salt it's usually smaller, and in an alloy it also counts how the atoms share the space.", "Our own script averages the atoms' charges, and gives any maximum of the density on a bond between two like atoms of a non-metal or metalloid to those atoms.", "Electrons between the atoms, as in an electride, count as an atom's unless the density has a maximum there.", "The values leave out spin–orbit coupling."], "caution": "The crystal's structure or ground state is in some doubt; see the notes after the results.", "values": {"mean_charges_e": {"La": 1.37, "Y": 1.6, "C": -2.21, "Bi": -1.86}, "mean_basin_volumes_Å3": {"La": 27.0, "Y": 16.2, "C": 18.5, "Bi": 46.9}}, "structure": {"cell": {"a": 4.866, "c": 16.763}, "sites": [["La", "4e", 0, 0, 0.1609], ["Y", "4c", 0, 0.5, 0], ["C", "2a", 0, 0, 0], ["Bi", "4e", 0, 0, 0.3645]], "relaxed_in": "r²SCAN+rVV10", "starting_structure": "a calculated one from the Alexandria database"}, "ground_state": {"method": "r²SCAN+rVV10", "program": "our DFT code", "energy_above_hull_meV_per_atom": 0, "magnetic_order": "ferromagnetic", "kind_of_order_is_decided_in_this_method": false}, "notes_on_the_results": {"notes": ["The remaining notes are on the crystal's structure and ground state.", "The magnetic order is undecided, since the lowest states are too close to rank with confidence. DFT often gives a metal weak moments that the real one lacks, so this one's may not be real."]}, "run_times": {"this_property": ["Our DFT code, r²SCAN+rVV10 single point with Bader charges (7 atoms, 400 k-points, spin-polarised): 72 s on 4 vCPUs (AMD EPYC)."]}}